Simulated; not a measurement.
{"formula": "SrP2", "space_group": "P2_1/c", "property": "Seebeck coefficient against doping and temperature", "of": {"carriers": "holes"}, "method": {"name": "Boltzmann equation at a constant relaxation time, on HSE06's bands with spin–orbit coupling, as our own script fitted them to its levels and r²SCAN's", "program": "The DFT code and BoltzTraP2 26.3.1", "known_error": "In our only tests with gaps over 1 eV in r²SCAN, on three oxides and TiCoSb, whose gaps reach 2.2 eV, it fell short of all 14 measured coefficients, typically by a third. Our checks add no k-points between the lines that a note describes, so a value can occasionally be off by several times what they show, above all where many bands cross near an edge, as in a supercell."}, "notes": ["Each mass is that of one parabolic band with as many holes and the same conductivity or Seebeck coefficient.", "The values without an axis are for grains of all orientations side by side. In so low a symmetry the axes are the conductivity's principal ones, which are found anew at each doping and temperature.", "While one sign of carrier conducts, the coefficient depends on how the relaxation time changes with energy, and not on its length. The second set of values has scattering in proportion to the density of states, which in doped crystals missed measurements by more, nearly always falling short, and sometimes had the wrong sign.", "The highest power factor is sought among the dopings of 10¹⁷ to 10²¹ per cm³ that give the coefficient the carriers' own sign, and leave the Fermi level within 0.5 eV of the gap.", "Doping only moves the Fermi level in the static crystal's bands, which is crude at 10²¹ per cm³. Phonon drag and polarons are left out, and whether the crystal can be so doped or so heated isn't calculated."], "structure": {"cell": {"a": 6.152, "b": 11.947, "c": 7.499, "beta": 126.8}, "sites": [["Sr", "2a", 0, 0, 0], ["Sr", "4e", 0.2907, 0.1667, 0.6869], ["P", "4e", 0.1609, 0.6932, 0.3326], ["P", "4e", 0.2912, 0.6319, 0.9345], ["P", "4e", 0.4309, 0.6017, 0.2831]], "relaxed_in": "r²SCAN", "starting_structure": "a calculated one from the Materials Project"}, "values": {"net_doping_per_cm3": [1e+18, 1e+19, 1e+20, 1e+21], "seebeck_coefficient_microvolt_per_K": {"300 K": [528, 330, 142, 43], "600 K": [612, 415, 223, 86], "900 K": [676, 479, 285, 126]}, "seebeck_coefficient_with_scattering_by_density_of_states_microvolt_per_K": {"300 K": [498, 300, 112, -29], "600 K": [564, 365, 170, -1], "900 K": [608, 411, 215, 36]}, "seebeck_coefficient_by_axis_microvolt_per_K": {"best conducting": {"300 K": [525, 328, 138, 34], "600 K": [604, 406, 213, 72], "900 K": [662, 465, 271, 114]}, "second": {"300 K": [530, 333, 144, 48], "600 K": [617, 419, 227, 88], "900 K": [679, 481, 287, 124]}, "third": {"300 K": [530, 334, 154, 54], "600 K": [640, 443, 254, 119], "900 K": [720, 523, 330, 164]}}, "conductivity_over_relaxation_time_1e18_per_ohm_m_s": {"300 K": [0.033, 0.32, 3.1, 21], "600 K": [0.028, 0.28, 2.7, 18], "900 K": [0.022, 0.22, 2.1, 16]}, "conductivity_over_relaxation_time_by_axis_1e18_per_ohm_m_s": {"best conducting": {"300 K": [0.054, 0.54, 5.1, 30], "600 K": [0.045, 0.45, 4.2, 26], "900 K": [0.034, 0.34, 3.2, 22]}, "second": {"300 K": [0.034, 0.34, 3.3, 23], "600 K": [0.03, 0.3, 2.9, 21], "900 K": [0.024, 0.24, 2.3, 17]}, "third": {"300 K": [0.01, 0.1, 0.99, 9.3], "600 K": [0.0099, 0.099, 0.98, 8.8], "900 K": [0.0094, 0.093, 0.92, 8.3]}}, "undoped_seebeck_coefficient_microvolt_per_K": {"900 K": -203}, "undoped_seebeck_coefficient_with_scattering_by_density_of_states_microvolt_per_K": {"900 K": -532}, "undoped_seebeck_coefficient_by_axis_microvolt_per_K": {"best conducting": {"900 K": -234}, "second": {"900 K": null}, "third": {"900 K": -426}}, "undoped_conductivity_over_relaxation_time_1e18_per_ohm_m_s": {"900 K": 0.00084}, "undoped_conductivity_over_relaxation_time_by_axis_1e18_per_ohm_m_s": {"best conducting": {"900 K": 0.0013}, "second": {"900 K": 0.00069}, "third": {"900 K": 0.00055}}, "undoped_carriers_of_each_sign_per_cm3": {"900 K": 1.4e+16}, "fermi_level_below_the_valence_band_top_eV": {"300 K": [-0.1, -0.04, 0.04, 0.23], "600 K": [-0.25, -0.13, 0.0, 0.2], "900 K": [-0.43, -0.25, -0.07, 0.16]}, "conductivity_mass_in_electron_masses": {"300 K": [0.87, 0.87, 0.9, 1.4], "600 K": [1.0, 1.0, 1.0, 1.5], "900 K": [1.3, 1.3, 1.3, 1.8]}, "seebeck_mass_in_electron_masses": {"300 K": [1.3, 1.3, 1.2, 1.4], "600 K": [1.3, 1.3, 1.3, 1.5], "900 K": [1.4, 1.4, 1.4, 1.6]}, "highest_power_factor_over_relaxation_time_1e10_W_per_m_K2_s": {"300 K": 6.4, "600 K": 15, "900 K": 26}, "doping_at_that_power_factor_per_cm3": {"300 K": 8e+19, "600 K": 3e+20, "900 K": 7e+20}, "seebeck_coefficient_at_that_power_factor_microvolt_per_K": {"300 K": 156, "600 K": 148, "900 K": 150}, "gap_of_these_bands_eV": 1.44}, "ground_state": {"method": "r²SCAN", "program": "dft", "energy_above_hull_meV_per_atom": 0, "magnetic_order": "none"}, "notes_on_the_results": {"notes": ["The bands are r²SCAN's, corrected by a fit to HSE06's own levels at 37 k-points. Near the edges the fit misses a point that is left out of it by about 3 meV, on average.", "The bands have a gap of 1.44 eV, against a gap of 1.04 eV in r²SCAN with spin–orbit coupling.", "Within 0.3 eV of their top, the valence bands have maxima at a point near k = (0.35, 0, 0.1) (2 valleys). Here k is in the reciprocal axes of the conventional cell. Valleys with a barrier of under 15 meV between them count as one. Where two bands cross, the interpolation can make the crossing look like a valley.", "The sums count the calculated bands' states within 1.2 eV of the band edges, with BoltzTraP2's limit on the Fermi function's argument (fd._FD_XMAX) set to 60. For the second set, our script finds the mean squared velocity at each energy in bins of 0.005 meV, on up to eight randomly shifted k-meshes.", "BoltzTraP2 interpolated the bands from 553 k-points that symmetry leaves distinct, and misses further points near the edges by about 3 meV. The crystal's lattice planes lie up to 11.9 Å apart, so each k-point near a band edge was put on a line of 12 across the zone, at right angles to those planes. As a check, the sums were repeated with lines of half as many, and with a Fourier series that is smoother from one line to the next, each time with other random shifts. That changes the given tables of Seebeck coefficients and conductivities by 4% or less, with a coefficient's size taken as at least 86 μV/K and at most 500. Any that it changes by over 5%, or doesn't give, is null, as is an axis's coefficient wherever its conductivity is. So is any mass or power factor that rests on one, or itself changes by over 10%, or whose best doping isn't settled.", "The undoped values hang on the gap, and the coefficient above all on the assumption that electrons and holes have the same relaxation time. At 900 K they hold only for a perfect crystal, since a real one's defects can outnumber so few carriers. At 300 and 600 K so few carriers cross the gap that they aren't given.", "The remaining notes are on the crystal's structure and ground state.", "At its size, the gap in r²SCAN is typically 20 to 40% too narrow, by our tests, and can be under half the real one."]}, "run_times": {"this_property": ["r²SCAN+SOC single point with band energies, 9 runs (18 atoms, 20 k-points): from 19 s (bands at 7 k-points) to 3.4 min (bands at 105 k-points) on 16 vCPUs, summing to 11 min.", "Gaussian-process model of a hybrid's correction to the bands, 3 runs: 1 to 2 s each on 4 vCPUs (AMD EPYC), summing to 4 s.", "HSE06+SOC single point with band energies, 2 runs (18 atoms, 12 k-points, light settings): 1.9 min (bands at 12 k-points) and 2.4 min (bands at 18 k-points) on 32 vCPUs (AMD EPYC).", "BoltzTraP2, band interpolation and Boltzmann transport, 3 runs (18 atoms, 12 bands): from 13 s (411 irreducible k-points) to 15 s (553 irreducible k-points) on 4 vCPUs (AMD EPYC), summing to 43 s.", "BoltzTraP2, band interpolation and search for valleys (18 atoms, 12 bands, 245 irreducible k-points): 4 s on 4 vCPUs (AMD EPYC).", "Together these used 5.4 vCPU-hours."]}}